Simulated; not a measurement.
{"formula": "Pt3Zn10", "space_group": "Cm", "property": "electric field gradients and quadrupole couplings", "method": {"name": "r²SCAN", "program": "dft", "known_error": "These runs use's own PAW data, which differ from the ground state's."}, "notes": ["The gradients are for atoms at rest. Vzz is the tensor's principal value of largest size. A coupling is the size of eQVzz/h, for the isotope's tabulated quadrupole moment Q (Stone, IAEA, INDC(NDS)-0833, 2021). A site's number counts its element's sites in the structure's order.", "Spin–orbit coupling is left out, which can move the gradients at and beside Pt. In our tests it moved some heavy elements' by next to nothing, and Bi's in Bi₂Se₃ by over half."], "caution": "Some of these results are doubtful; see the notes after them.", "values": {"sites": {"Pt1": {"Vzz_1e21_V_per_m2": 6.09, "asymmetry": 0.64, "Vzz_axis": "at 85° to its shortest bond (to Zn)"}, "Pt2": {"Vzz_1e21_V_per_m2": 3.56, "asymmetry": 0.61, "Vzz_axis": "along c"}, "Pt3": {"Vzz_1e21_V_per_m2": -6.15, "asymmetry": 0.66, "Vzz_axis": "at 19° to its shortest bond (to Zn)"}, "Pt4": {"Vzz_1e21_V_per_m2": 9.55, "asymmetry": 0.3, "Vzz_axis": "at 84° to its shortest bond (to Zn)"}, "Zn1": {"Vzz_1e21_V_per_m2": 5.32, "asymmetry": 0.07, "isotope": "67Zn", "quadrupole_coupling_size_MHz": 15.7, "highest_NQR_line_MHz": 4.7}, "Zn2": {"Vzz_1e21_V_per_m2": -4.77, "asymmetry": 0.79, "isotope": "67Zn", "quadrupole_coupling_size_MHz": 14.1, "highest_NQR_line_MHz": 3.86}, "Zn3": {"Vzz_1e21_V_per_m2": 6.85, "asymmetry": 0.41, "isotope": "67Zn", "quadrupole_coupling_size_MHz": 20.2, "highest_NQR_line_MHz": 5.88}, "Zn4": {"Vzz_1e21_V_per_m2": 2.95, "asymmetry": 0.08, "isotope": "67Zn", "quadrupole_coupling_size_MHz": 8.7, "highest_NQR_line_MHz": 2.61}, "Zn5": {"Vzz_1e21_V_per_m2": 8.9, "asymmetry": 0.92, "isotope": "67Zn", "quadrupole_coupling_size_MHz": 26.2, "highest_NQR_line_MHz": 7.03}, "Zn6": {"Vzz_1e21_V_per_m2": 4.46, "asymmetry": 0.1, "isotope": "67Zn", "quadrupole_coupling_size_MHz": 13.2, "highest_NQR_line_MHz": 3.94}, "Zn7": {"Vzz_1e21_V_per_m2": 9.76, "asymmetry": 0.54, "isotope": "67Zn", "quadrupole_coupling_size_MHz": 28.8, "highest_NQR_line_MHz": 8.21}, "Zn8": {"Vzz_1e21_V_per_m2": 7.44, "asymmetry": 0.68, "isotope": "67Zn", "quadrupole_coupling_size_MHz": 21.9, "highest_NQR_line_MHz": 6.12}, "Zn9": {"Vzz_1e21_V_per_m2": 5.44, "asymmetry": 0.57, "isotope": "67Zn", "quadrupole_coupling_size_MHz": 16.0, "highest_NQR_line_MHz": 4.55}, "Zn10": {"Vzz_1e21_V_per_m2": -5.93, "asymmetry": 0.58, "isotope": "67Zn", "quadrupole_coupling_size_MHz": 17.5, "highest_NQR_line_MHz": 4.96}, "Zn11": {"Vzz_1e21_V_per_m2": -9.93, "asymmetry": 0.72, "isotope": "67Zn", "quadrupole_coupling_size_MHz": 29.3, "highest_NQR_line_MHz": 8.11}, "Zn12": {"Vzz_1e21_V_per_m2": -9.2, "asymmetry": 0.31, "isotope": "67Zn", "quadrupole_coupling_size_MHz": 27.1, "highest_NQR_line_MHz": 7.99}, "Zn13": {"Vzz_1e21_V_per_m2": -5.05, "asymmetry": 0.5, "isotope": "67Zn", "quadrupole_coupling_size_MHz": 14.9, "highest_NQR_line_MHz": 4.28}}}, "structure": {"cell": {"a": 9.048, "b": 12.83, "c": 7.797, "beta": 124.63}, "sites": [["Pt", "2a", 0, 0, 0], ["Pt", "2a", 0.3705, 0, 0.6811], ["Pt", "4b", 0.0561, 0.3283, 0.3686], ["Pt", "4b", 0.1888, 0.1844, 0.9767], ["Zn", "2a", 0.012, 0, 0.359], ["Zn", "2a", 0.1211, 0, 0.7588], ["Zn", "2a", 0.3635, 0, 0.1536], ["Zn", "2a", 0.6142, 0, 0.593], ["Zn", "2a", 0.7142, 0, 0.9873], ["Zn", "2a", 0.72, 0, 0.336], ["Zn", "4b", 0.0359, 0.3234, 0.6987], ["Zn", "4b", 0.1793, 0.1717, 0.619], ["Zn", "4b", 0.2534, 0.1113, 0.3394], ["Zn", "4b", 0.314, 0.31, 0.3095], ["Zn", "4b", 0.369, 0.3659, 0.6874], ["Zn", "4b", 0.4325, 0.318, 0.0663], ["Zn", "4b", 0.4865, 0.1312, 0.992]], "relaxed_in": "r²SCAN", "starting_structure": "a guess, made by putting other elements into another crystal's structure, and relaxing or resizing it with learned potentials"}, "ground_state": {"method": "r²SCAN", "program": "dft", "energy_above_hull_meV_per_atom": 8, "magnetic_order": "none"}, "notes_on_the_results": {"notes": ["At Pt1, a coarser mesh of k-points changes the gradient by 8%.", "At Pt2, a coarser mesh of k-points changes the gradient by 14%.", "At Pt3, a coarser mesh of k-points changes the gradient by 7%.", "At Pt4, a coarser mesh of k-points changes the gradient by 5%.", "By Löwdin's projections in the DFT code, Pt1's d orbitals hold 9.35 electrons, and dxy + dx²−y² − (dxz + dyz)/2 − dz² is −0.02, with z along the axis of Vzz; Pt3's d orbitals hold 9.36 electrons, and dxy + dx²−y² − (dxz + dyz)/2 − dz² is +0.03, with z along the axis of Vzz; Pt4's d orbitals hold 9.35 electrons, and dxy + dx²−y² − (dxz + dyz)/2 − dz² is −0.04, with z along the axis of Vzz. These counts move charge from anions to cations, so they compare only between sites with like neighbours, and to about 0.03 electron. A positive imbalance makes Vzz more positive, but uneven p orbitals, which aren't counted, often outweigh it.", "The gradient at Pt1, Pt2, Pt3 and Pt4 is what is left of large parts that cancel.", "At Zn1, Zn2, Zn3, Zn4, Zn5, Zn6, Zn7, Zn8, Zn9, Zn10, Zn11, Zn12 and Zn13, a coarser mesh of k-points may change the gradient by up to a quarter, or by 0.04 × 10²¹ V/m² where it is small.", "We haven't compared a gradient at Pt1, Pt2, Pt3 and Pt4 with measurement, so the known error doesn't cover it.", "Where the asymmetry is near 1, Vzz's sign and axis say little."]}, "run_times": {"this_property": ["r²SCAN single point with electric field gradients (26 atoms, 256 k-points): 96 s on 16 vCPUs (Intel Xeon).", "r²SCAN single point with electric field gradients on a coarser k-mesh as a check (26 atoms, 160 k-points): 98 s on 4 vCPUs (Intel Xeon).", "r²SCAN single point (26 atoms, 256 k-points): 3.1 min on 16 vCPUs (Intel Xeon).", "Together these used 81 vCPU-minutes."]}}